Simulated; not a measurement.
{"formula": "LaMnN3", "space_group": "Cmcm", "property": "band gap", "method": {"name": "HSE06, without phonons or spin–orbit coupling", "program": "dft", "known_error": "In our tests on 44 magnetic insulators of 3d metals, HSE06 missed the measured gap, mostly an edge of absorption, by 0.7 eV on average, and was usually too wide."}, "notes": ["HSE06's band edges were sought on its k-mesh, at points where the ground state's bands lie at or near their edges, and where its own levels pointed to a narrower gap. So a place that symmetry doesn't fix is usually taken from those bands, and is only rough.", "HSE06 can hold up moments and open a false gap in a compound that is really a metal, as many with one d electron or a mixed valence are.", "Coordinates of k are in the reciprocal axes of the conventional cell.", "The remaining notes are on the crystal's structure and ground state.", "r²SCAN can choose the wrong magnetic order, or give one to a crystal that really has none."], "caution": "The crystal's structure or ground state is in some doubt; see the notes after the results.", "structure": {"cell": {"a": 4.012, "b": 12.126, "c": 5.489}, "sites": [["La", "4c", 0, 0.3779, 0.25], ["Mn", "4c", 0, 0.0982, 0.25], ["N", "4a", 0, 0, 0], ["N", "8g", 0.1584, 0.6985, 0.25]], "relaxed_in": "r²SCAN", "starting_structure": "a calculated one from the Alexandria database"}, "values": {"band_gap_eV": 0.52, "gap_type": "indirect", "valence_top_at": "near k = (0.14, 1, 0)", "conduction_bottom_at": "zone-boundary point k = (0, 1, 0)", "least_direct_gap_eV": 0.74, "least_direct_gap_at": "near k = (0.09, 1, 0)"}, "ground_state": {"method": "r²SCAN", "program": "dft", "energy_above_hull_meV_per_atom": 150, "band_gap_eV": 0.05, "magnetic_order": "antiferromagnetic"}, "notes_on_the_results": {"notes": ["At their nearest, the two edges' k-points lie 0.23 Å⁻¹ apart.", "The remaining notes are on the crystal's structure and ground state.", "Another structure of this formula, one from the Materials Project in space group C2/m, lies 66 meV per atom below the crystal.", "Calculated moments can open a gap as narrow as this crystal's in one that is really a metal, as r²SCAN's do in TaSe₂, though a real gap may also be wider."]}, "run_times": {"this_property": ["HSE06 single point with band energies, 4 runs (10 atoms, 48 k-points, spin-polarised): from 50 s (bands at 8 k-points) to 1.7 min (bands at 10 k-points) on 16 vCPUs (Intel Xeon), summing to 4.8 min.", "PBEsol+U single point, 2 runs (10 atoms, 36 k-points, spin-polarised): 11 to 13 s each on 4 vCPUs (Intel Xeon).", "PBEsol+U search for the lowest filling of the orbitals (10 atoms, 36 k-points, spin-polarised, light settings): 19 s on 4 vCPUs (Intel Xeon).", "HSE06 single point (10 atoms, 48 k-points, spin-polarised): 36 s on 16 vCPUs (Intel Xeon).", "Together these used 88 vCPU-minutes."]}}